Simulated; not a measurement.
{"formula": "LaBiOS2", "space_group": "P4/nmm", "property": "surface energy and band edges", "of": {"face": "(0 0 1)", "termination": "S, with Bi at 0.29 Å beneath it as cut"}, "method": {"name": "r²SCAN+rVV10 on a slab, with HSE06 for the band edges that are marked so", "program": "dft", "known_error": "In our tests on ten faces, ionisation energies were on average 0.4 eV off in HSE06 and 0.8 in r²SCAN, and up to 1.1 and 1.7 too low (MgO), and seven faces' affinities 0.3 and 0.4 eV off on average, and up to 0.9 and 1.2; the surface energy is untested."}, "notes": ["Layers, chains or molecules can stay where the learned potential left them, with forces under the limit, so the outer atoms' moves are unsure.", "The cut breaks only long contacts, 12.3 Bi–S (3.36 Å) per nm², for the two new faces together.", "The slab is bare and stoichiometric. A learned potential (PET-OMat) chose its cut and starting positions, from which r²SCAN+rVV10 relaxed it, with its middle held. A reconstruction may have been missed.", "The remaining notes are on the crystal's structure and ground state.", "The ground state's two gaps alone don't show whether spin–orbit coupling has inverted the bands.", "Without spin–orbit coupling, the gap in r²SCAN+rVV10 of a compound of Pb, Bi or Po can be far wider than the real one, as it is in PbTe and Bi₂Te₃.", "With spin–orbit coupling a gap in r²SCAN+rVV10 is usually too narrow, unless the bands are inverted, so it needn't be nearer the real one than the gap without."], "caution": "Some of these results are doubtful; see the notes after them.", "structure": {"origin_choice": 2, "cell": {"a": 4.031, "c": 13.976}, "sites": [["La", "2c", 0.25, 0.25, 0.0895], ["Bi", "2c", 0.25, 0.25, 0.6303], ["O", "2a", 0.75, 0.25, 0], ["S", "2c", 0.25, 0.25, 0.3902], ["S", "2c", 0.25, 0.25, 0.8084]], "relaxed_in": "r²SCAN+rVV10", "starting_structure": "a calculated one from the Materials Project", "slab": {"atoms": 20, "thickness_A": 28.0, "surface_cell": {"a": 4.03, "b": 4.03, "gamma": 90.0}}}, "values": {"surface_energy_J_per_m2": 0.29, "ionisation_energy_eV": 5.29, "electron_affinity_eV": 4.27, "ionisation_energy_hse06_eV": 5.42, "electron_affinity_hse06_eV": 4.18, "gap_at_face_eV": 1.02, "tensile_surface_stress_averaged_over_directions_N_per_m": 0.0, "outer_atoms_move_out_from_slab_middle_A": {"S": -0.14}}, "ground_state": {"method": "r²SCAN+rVV10", "program": "dft", "energy_above_hull_meV_per_atom": 0, "magnetic_order": "none"}, "notes_on_the_results": {"notes": ["The values leave out spin–orbit coupling, which takes the crystal's gap from 1.02 to 0.48 eV, and can move both band edges. If it inverts the bands, the real face may have states that cross the gap.", "The remaining notes are on the crystal's structure and ground state.", "Learned potentials relaxed some other structures of this formula and put them higher, and DFT didn't calculate them, so one may still be lower."]}, "run_times": {"this_property": ["The learned potential PET-OMat, first guess at the structure, which DFT may not use (10 atoms): 10 s on 4 vCPUs (AMD EPYC).", "The learned potential PET-OMat, screening and relaxations of candidate slabs (at most 128 atoms, 14 faces): 4.0 min on 16 vCPUs (AMD EPYC).", "r²SCAN+rVV10 relaxation in a fixed cell (10 atoms, 16 k-points, cell with vacuum, 4 steps): 8 s on 4 vCPUs (AMD EPYC 9R45).", "r²SCAN+rVV10 relaxation in a fixed cell (20 atoms, 16 k-points, cell with vacuum, 2 steps): 10 s on 16 vCPUs (AMD EPYC).", "r²SCAN+rVV10 single point, 4 runs: from 5 s (10 atoms, 25 k-points, cell with vacuum) to 22 s (20 atoms, 25 k-points, cell with vacuum) on 4 vCPUs, summing to 46 s.", "r²SCAN+rVV10 single point with band energies (20 atoms, 25 k-points, bands at 23 k-points, cell with vacuum): 9 s on 16 vCPUs (AMD EPYC).", "r²SCAN+rVV10 single point with band energies, 2 runs (10 atoms, bands at 1 k-point): 9 s (36 k-points) and 13 s (98 k-points) on 4 vCPUs (AMD EPYC).", "HSE06 single point with band energies (10 atoms, 98 k-points, bands at 1 k-point): 29 s on 16 vCPUs (AMD EPYC).", "HSE06 single point (10 atoms, 9 k-points, cell with vacuum): 31 s on 16 vCPUs (AMD EPYC).", "Together these used 90 vCPU-minutes."]}}